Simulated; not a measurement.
{"formula": "NaCdPO4", "space_group": "Pnma", "property": "orbital make-up of the electronic states", "method": {"name": "r²SCAN, with Löwdin's projections of the states", "program": "our DFT code", "known_error": "In our tests on 61 crystals, our DFT code and VASP agreed within 0.05 eV on a centre and 1 point on a share nine times in ten, but another choice of orbitals often changes a share by 10 to 60% of itself, and typically moves a centre by 0.1 eV, or by 0.3 for an early metal's d and 0.7 for a metal's p."}, "notes": ["Our DFT code projects the states on free atoms' orbitals, made orthogonal by Löwdin's method, and our own script averages over energy, so counts and shares are approximate.", "A shell's centre is the mean energy of the middle 80% of its filled states, over all its element's atoms, and its marks are the means around their 10% and 90% points. Its count includes its share of the bonds, so a formally empty shell has one too.", "What a shell has below the lowest energy that is counted, as in the 2s bands of N, O and F, is left out, so its count can be short.", "In our tests against measurement (in arXiv:1505.05245 and arXiv:2007.11150), r²SCAN put the d states of Zn and Cd 1.6 to 3.2 eV too high.", "Energies are from the valence-band top, and states are counted down to −12 eV, or −17 for Cd 4d. A shell may have gaps between its marks, so its centre is a mean and needn't be a level. Weight in a distant band can pull a mark far out, and the centre too.", "The shares of the highest filled and the lowest empty state are means over any states that are degenerate with them. Those within 0.3 eV can differ, since a flatter band nearby can outweigh that state.", "The remaining notes are on the crystal's structure and ground state.", "The gap in r²SCAN is typically 20 to 30% too narrow, by our tests."], "caution": "Some of these results are doubtful; see the notes after them.", "values": {"filled_shells": {"Cd 4d": {"electrons_per_atom": 9.9, "centre_eV": -6.0, "lower_mark_eV": -6.8, "upper_mark_eV": -3.9}, "P 3p": {"electrons_per_atom": 1.1, "centre_eV": -4.72, "lower_mark_eV": -6.5, "upper_mark_eV": -2.7}, "O 2p": {"electrons_per_atom": 5.1, "centre_eV": -2.59, "lower_mark_eV": -6.2, "upper_mark_eV": -0.4}}, "shares_within_0.3_eV_of_the_valence_band_top_percent": {"O 2p": 92, "Cd 4d": 6, "the rest": 1}, "shares_within_0.3_eV_of_the_conduction_band_bottom_percent": {"O 2p": 5, "the rest": 95}, "shares_of_the_highest_filled_state_percent": {"O 2p": 92, "Cd 4d": 7, "the rest": 1}, "shares_of_the_lowest_empty_state_percent": {"O 2p": 2, "the rest": 98}}, "structure": {"cell": {"a": 10.859, "b": 6.512, "c": 5.042}, "sites": [["Na", "4a", 0, 0, 0], ["Cd", "4c", 0.2149, 0.25, 0.4824], ["P", "4c", 0.3975, 0.25, 0.9302], ["O", "4c", 0.0306, 0.25, 0.677], ["O", "4c", 0.3946, 0.25, 0.2339], ["O", "8d", 0.1698, 0.5615, 0.3064]], "relaxed_in": "r²SCAN", "starting_structure": "a measured one from the Crystallography Open Database"}, "ground_state": {"method": "r²SCAN", "program": "our DFT code", "energy_above_hull_meV_per_atom": 0, "magnetic_order": "none"}, "notes_on_the_results": {"notes": ["The rest of the states lies in shells that aren't named, such as most elements' outer s, or in no orbital, as between the atoms. At the conduction-band bottom it is so large that the named shells are a poor description. Most metals' empty p shells aren't projected on, so their neighbours' counts and shares take in part of that weight.", "The remaining notes are on the crystal's structure and ground state.", "The crystal's relaxation began in space group Pna2_1 with 28 atoms in the primitive cell, and ended within 0.03 Å of the higher symmetry of space group Pnma."]}, "run_times": {"this_property": ["Our DFT code, r²SCAN single point with density of states (28 atoms, 60 k-points, 495-point k-mesh for the density of states): 70 s on 16 vCPUs (AMD EPYC)."]}}